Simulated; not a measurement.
{"formula": "Ag6Au2In", "space_group": "C2/c", "property": "Bader charges", "method": {"name": "r²SCAN, with Bader's analysis of the density", "program": "our DFT code", "known_error": "In our tests on over 100 crystals, our DFT code's and VASP's mean charges of an element differed by 0.01 e in the median, and by about 0.3 e at most, in perchlorates, where our DFT code's match a calculation with all the electrons."}, "notes": ["Sites are numbered by element in the order of the structure's list, and are given only where an element's atoms differ by 0.05 e or more.", "A Bader charge is not an oxidation state: in a salt it's usually smaller, and in an alloy it also counts how the atoms share the space.", "Our own script averages the atoms' charges, and gives any maximum of the density on a bond between two like atoms of a non-metal or metalloid to those atoms.", "Electrons between the atoms, as in an electride, count as an atom's unless the density has a maximum there.", "The values leave out spin–orbit coupling."], "structure": {"cell": {"a": 10.668, "b": 9.903, "c": 7.575, "beta": 125.95}, "sites": [["Ag", "8f", 0.0473, 0.1276, 0.4702], ["Ag", "8f", 0.1072, 0.3971, 0.192], ["Ag", "8f", 0.2292, 0.3567, 0.6331], ["Au", "8f", 0.1781, 0.1089, 0.9279], ["In", "4e", 0, 0.6547, 0.25]], "relaxed_in": "r²SCAN", "starting_structure": "a calculated one from the Alexandria database"}, "values": {"mean_charges_e": {"Ag": 0.03, "Au": -0.44, "In": 0.67}, "charges_of_unlike_sites_e": {"Ag1": 0.09, "Ag2": -0.02, "Ag3": 0.03}, "mean_basin_volumes_Å3": {"Ag": 17.3, "Au": 20.6, "In": 16.8}}, "ground_state": {"method": "r²SCAN", "program": "our DFT code", "energy_above_hull_meV_per_atom": 49, "magnetic_order": "none"}, "run_times": {"this_property": ["Our DFT code, r²SCAN single point with Bader charges (18 atoms, 294 k-points): 58 s on 16 vCPUs (Intel Xeon)."]}}